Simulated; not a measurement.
{"formula": "BaAuInSn2", "space_group": "I4mm", "property": "Bader charges", "method": {"name": "r²SCAN, with Bader's analysis of the density", "program": "our DFT code", "known_error": "In our tests on over 100 crystals, our DFT code's and VASP's mean charges of an element differed by 0.01 e in the median, and by about 0.3 e at most, in perchlorates, where our DFT code's match a calculation with all the electrons."}, "notes": ["A Bader charge is not an oxidation state: in a salt it's usually smaller, and in an alloy it also counts how the atoms share the space.", "Our own script averages the atoms' charges, and gives any maximum of the density on a bond between two like atoms of a non-metal or metalloid to those atoms.", "Electrons between the atoms, as in an electride, count as an atom's unless the density has a maximum there.", "The values leave out spin–orbit coupling."], "caution": "The crystal's structure or ground state is in some doubt; see the notes after the results.", "values": {"mean_charges_e": {"Ba": 1.3, "Au": -1.06, "In": -0.05, "Sn": -0.09}, "mean_basin_volumes_Å3": {"Ba": 28.6, "Au": 29.2, "In": 26.8, "Sn": 28.6}}, "structure": {"cell": {"a": 4.958, "c": 11.533}, "sites": [["Ba", "2a", 0, 0, 0], ["Au", "2a", 0, 0, 0.3697], ["In", "2a", 0, 0, 0.6045], ["Sn", "4b", 0, 0.5, 0.2542]], "relaxed_in": "r²SCAN", "starting_structure": "a calculated one from the Open Quantum Materials Database"}, "ground_state": {"method": "r²SCAN", "program": "our DFT code", "energy_above_hull_meV_per_atom": 9, "magnetic_order": "none"}, "notes_on_the_results": {"notes": ["The remaining notes are on the crystal's structure and ground state.", "Another structure of this formula, one from Alexandria in space group Imm2, lies 6 meV per atom below the crystal."]}, "run_times": {"this_property": ["Our DFT code, r²SCAN single point with Bader charges (5 atoms, 600 k-points): 23 s on 4 vCPUs (AMD EPYC)."]}}